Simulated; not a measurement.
{"step": "cyclo[C(CH2CH3)CH2CH2CH2CH2CH2]* → cyclo[C(CH2CH3)CH2CH2CH2CH2CH]* + H*", "face": "Mo(111)", "about": "Part of a network of reactions for the thermal atomic layer deposition of Mo on itself. The slab was cut from the crystal at rev-vdW-DF2's lattice (a = 3.149 Å), and is 9.7 Å thick, with its lowest 50% of atoms held. In rev-vdW-DF2 its surface energy is 8% above that of the lowest face that was tried, (110). In rev-vdW-DF2's tests of this slab with Cl, CO and an adatom, a finer k-mesh than the energies' moved an energy of adsorption by up to 0.03 eV (1.5%), a wider cell (where the site was the same) by 0.010 eV (0.6%), and more held layers by 0.06 eV (3.7%), where the percentages are of those energies' mean size.", "method": "Plane-wave PAW DFT in our DFT code. rev-vdW-DF2 made the structures and vibrations, from starts that learned potentials proposed, and r²SCAN+rVV10, optB88-vdW and RPBE are single points on those structures. optB88-vdW is close kin to rev-vdW-DF2, so their agreement shows little, and RPBE has no dispersion, so it binds large fragments too weakly. A star marks what is adsorbed. Each fragment is alone in its cell on a clean face, where a film that grows is crowded and rough. Energies are electronic, with no zero-point energy unless they say so. The slab is Mo84, with its lowest 42 atoms held, in a cell of 1.20 nm² by 27.5 Å, with a dipole correction. Its k-mesh is 2×2 shifted for structures and 3×3 shifted for energies, which are extrapolated from a Gaussian smearing of 0.2 eV. Each energy had a search for lower electronic states. rev-vdW-DF2's also tested for a magnet, and the other methods have spin only where it found one. Wavenumbers are with the slab held still, so by the reduced mass the stretch of a bond to one of its atoms is too low, by up to about half where that atom is much the lighter. Reactants and products are each at their lowest found, and apart, from runs that aren't among those timed here. Atoms count as bonded within 1.22 times the sum of their covalent radii plus 0.1 Å, and hollows of different stacking aren't told apart.", "search": "The learned potential PET-MAD began 18 scans and 40 guesses with the bonds half made, and refined the lowest, which it also tried at 24 other places. Another learned potential climbed from 32 copies of the lowest tops. DFT tried 4 of the lowest paths, and a lower one may exist. Moves between sites and conformers are taken to be faster than the step. One calculator jumped between all these structures, which is the likely cause of any warning on its trajectory's energy.", "known_errors": ["Against 15 barriers of small molecules on Ru, Rh, Ir and NiAl, derived from measurements (three are those of functionals that match molecular beams, one of them RPBE), the mean absolute error was 0.41 eV (46% of the mean size) in rev-vdW-DF2, 0.50 (55%) in r²SCAN+rVV10, 0.35 (39%) in optB88-vdW and 0.16 (18%) in RPBE. On average rev-vdW-DF2 put the 7 from the gas 0.56 eV (77%) too low, the 5 splittings on the surface 0.29 eV (31%) too low and the 3 recombinations 0.28 eV (22%) too high. In rev-vdW-DF2, 29 differences between them of over 0.2 eV (0.87 on average) were 58% off, and 86% had the right sign. So rev-vdW-DF2 missed our pass mark (0.2 eV and 25%, with differences under 50% off and 85% right in sign). RPBE met it. Trends between faces are barely tested. No measured case had a halogen, a precursor or a large ligand, or was on Mo or a silicide.", "A random 162 steps were searched again on PET-MAD alone, about three times as hard and from another seed. In rev-vdW-DF2 its top was over 0.1 eV lower (about 14% of a typical barrier) in 24, and that much higher in 11. Only 10 of the lower ones were converged saddles that lead to the products, and those were at most 0.5 eV lower.", "As a test of the program alone, VASP made r²SCAN+rVV10 single points on the same structures for 1099 steps of smaller fragments without spin. Its barriers differed from our DFT code's by a mean 0.004 eV (0.6% of their mean size), and by at most 0.03."], "outcome": "The top is a saddle that was converged on DFT's forces, with a negative curvature along its mode. DFT relaxations from its two sides gave the structures before and after it. Those could stop at 0.05 eV/Å, so either may be a shelf and no true minimum.", "top_above_the_reactants_eV": {"rev-vdW-DF2": 0.26, "r²SCAN+rVV10": 0.25, "optB88-vdW": 0.37, "RPBE": 0.41, "range": "0.16 eV, 50% of their mean size (0.12 eV without RPBE)"}, "reaction_energy_eV": {"rev-vdW-DF2": -0.51, "r²SCAN+rVV10": -0.63, "optB88-vdW": -0.41, "RPBE": -0.29, "range": "0.34 eV, 74% of their mean size (0.22 eV without RPBE)", "signs": "agree"}, "rates": {"about": "By transition-state theory, at kT/h over the highest in free energy of the top and the two sides, with no tunnelling, diffusion or count of equivalent paths. Where two fragments meet, a constant is per site, and is to be multiplied by both coverages. The adsorbate's atoms vibrate harmonically on a rigid slab, with imaginary modes and those under 50 cm⁻¹ raised to that, which understates the entropy of what is loosely bound.", "°C": [200, 300, 400], "forward": {"rev-vdW-DF2_zero_point_change_to_the_top_eV": -0.13, "rev-vdW-DF2_prefactor_over_the_top_at_300_°C_per_s": "2.0e+12", "log10_rate_constant_per_s": {"rev-vdW-DF2": [10.9, 11.2, 11.4], "r²SCAN+rVV10": [11.0, 11.3, 11.5], "optB88-vdW": [9.7, 10.2, 10.5], "RPBE": [9.3, 9.9, 10.3], "range": [1.7, 1.4, 1.2], "range_without_RPBE": [1.3, 1.1, 1.0]}}, "backward": {"rev-vdW-DF2_zero_point_change_to_the_top_eV": 0.03, "rev-vdW-DF2_prefactor_over_the_top_at_300_°C_per_s": "8.9e+12", "log10_rate_constant_per_s": {"rev-vdW-DF2": [4.4, 5.9, 7.0], "r²SCAN+rVV10": [3.2, 4.9, 6.1], "optB88-vdW": [4.3, 5.8, 6.9], "RPBE": [5.2, 6.6, 7.6], "range": [2.0, 1.7, 1.5], "range_without_RPBE": [1.2, 1.0, 0.9]}}}, "in_rev-vdW-DF2": {"apart": {"cyclo[C(CH2CH3)CH2CH2CH2CH2CH2]*": "C to 1 Mo (×2); H to 1 Mo (×2)", "cyclo[C(CH2CH3)CH2CH2CH2CH2CH]*": "C to 2 Mo (×2); C to 1 Mo (×2); H to 1 Mo (×2)", "H*": "H to 2 Mo"}, "along_the_path": {"before": {"eV_against_the_top_on_the_structures_mesh": -0.15, "parting_C9–H10_Å": 1.16, "bonded": "C to 1 Mo (×2); H to 1 Mo (×3); C to 2 Mo"}, "top": {"eV_against_the_top_on_the_structures_mesh": 0.0, "parting_C9–H10_Å": 1.48, "bonded": "C to 1 Mo (×4); H to 1 Mo (×3)"}, "after": {"eV_against_the_top_on_the_structures_mesh": -0.49, "parting_C9–H10_Å": 2.57, "bonded": "C to 1 Mo (×4); H to 2 Mo; H to 1 Mo"}}, "at_the_top": {"bonds_to_the_slab_Å": {"C5–Mo(s)": [2.61], "H7–Mo(s)": [2.17], "C8–Mo(s)": [2.41], "C9–Mo(s)": [2.23], "H10–Mo(s)": [1.83], "C12–Mo(s)": [2.61], "H13–Mo(s)": [2.13]}, "own_bonds_Å": {"C1–C5": 1.54, "C5–C8": 1.54, "C8–C9": 1.49, "C9–C12": 1.52, "C12–H13": 1.15, "C12–C15": 1.53, "C15–C18": 1.52, "C8–C21": 1.53, "C18–C21": 1.52}, "bader_charge_e": -0.66, "bader_charges_e": {"C1": 0.02, "C5": -0.03, "C8": -0.24, "C9": -0.16, "C12": -0.02, "C15": 0.05, "C18": 0.03, "C21": 0.05}, "work_function_eV": {"clean": 4.27, "with_it": 3.46}, "d_band_centre_of_the_bonded_atoms_when_clean_eV": -0.09, "largest_move_of_a_slab_atom_Å": 0.21, "wavenumbers_cm-1": "863i 58 71 78 125 140 146 176 190 222 281 333 394 421 453 454 570 607 704 740 787 846 852 874 893 910 948 1005 1018 1022 1045 1063 1072 1084 1125 1134 1191 1215 1221 1232 1240 1272 1288 1311 1316 1320 1356 1390 1411 1433 1437 1444 1462 1492 1631 2377 2622 2683 2685 2799 2878 2915 2942 2947 2961 2968 2981 3007 3015", "structure_Å": "C1 0.00 0.00 3.61; H2 0.49 -0.98 3.61; H3 -0.97 -0.11 4.12; H4 0.63 0.68 4.20; C5 -0.18 0.49 2.16; H6 0.86 0.66 1.76; H7 -0.70 -0.34 1.61; C8 -1.01 1.77 1.96; C9 -2.44 1.53 2.30; H10 -3.18 0.84 1.23; H11 -2.65 0.64 2.92; C12 -3.27 2.75 2.65; H13 -3.58 3.33 1.71; H14 -4.25 2.43 3.05; C15 -2.56 3.77 3.53; H16 -2.36 3.33 4.52; H17 -3.21 4.65 3.68; C18 -1.25 4.18 2.86; H19 -0.72 4.95 3.44; H20 -1.48 4.63 1.87; C21 -0.35 2.97 2.65; H22 0.03 2.66 3.65; H23 0.58 3.28 2.10; Mo(s) 0.74 -0.71 0.04; Mo(s) -2.57 2.23 0.19"}}, "run_times": ["a search for a fragment's poses with the learned potential PET-MAD (107 atoms): 871 s on 16 vCPUs (AMD EPYC).", "a search for a step's saddles with the learned potential PET-MAD (107 atoms): 1,293 s on 16 vCPUs (AMD EPYC).", "rev-vdW-DF2 search for a saddle and its ends in our DFT code, with the learned potential PET-MAD choosing the steps, 2 runs (107 atoms): 602 to 1,853 s each on 16 vCPUs (Intel Xeon).", "rev-vdW-DF2 relaxation of a slab in our DFT code (84 atoms): 71 s on 16 vCPUs (Intel Xeon).", "rev-vdW-DF2 single point on a slab in our DFT code, with a search for lower electronic states, 3 runs (84 to 107 atoms): 73 to 1,085 s each on 16 vCPUs (AMD EPYC, Intel Xeon).", "r²SCAN+rVV10 single point on a slab in our DFT code, with a search for lower electronic states, 2 runs (84 to 107 atoms): 220 to 277 s each on 16 vCPUs (AMD EPYC).", "optB88-vdW single point on a slab in our DFT code, with a search for lower electronic states, 2 runs (84 to 107 atoms): 70 to 171 s each on 16 vCPUs (AMD EPYC, Intel Xeon).", "RPBE single point on a slab in our DFT code, with a search for lower electronic states, 2 runs (84 to 107 atoms): 80 to 259 s each on 16 vCPUs (AMD EPYC, Intel Xeon).", "searches for saddles and their ends with a learned potential, and not DFT (107 atoms): 8 s on one shared H100.", "rev-vdW-DF2 force constants of an adsorbate by finite differences in our DFT code, 4 runs (107 atoms): 985 to 1,131 s each on 16 vCPUs (AMD EPYC, Intel Xeon)."]}